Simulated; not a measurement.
{"formula": "NaLiNpO4", "space_group": "Imma", "property": "magnetic ground state among collinear orders", "method": {"name": "r²SCAN+U (U = 1 eV on Np)", "program": "dft", "known_error": "Our tests don't give its error for the magnetic order of a compound of Np or Pu, and it can choose the wrong order, or give one to a crystal that really has none."}, "notes": ["The moments are spins alone, and a site's is that within a sphere whose radius is about 0.4 of its atom's shortest bond.", "A label such as O1 counts that element's sites, in the structure's order.", "The values with spin–orbit coupling rest on a further run, with no atom moved and the spins started along c. All the others leave it out. A small change in an actinide's spin doesn't show that the coupling matters little.", "The moments on neptunium are the spins alone, without the orbital moment, which opposes the spin and is usually as large or larger. The real moments on neptunium, and their order, may be quite different, or they may vanish.", "With spin–orbit coupling a gap in r²SCAN+U is usually too narrow, so it needn't be nearer the real one than the gap without."], "caution": "Some of these results are doubtful; see the notes after them.", "structure": {"cell": {"a": 6.745, "b": 6.989, "c": 7.952}, "sites": [["Na", "4e", 0, 0.25, 0.6115], ["Li", "4c", 0.25, 0.25, 0.25], ["Np", "4a", 0, 0, 0], ["O", "8h", 0, 0.0283, 0.2351], ["O", "8i", 0.1948, 0.25, 0.9981]], "relaxed_in": "r²SCAN+U (U = 1 eV on Np)", "starting_structure": "a calculated one from the Alexandria database"}, "values": {"magnetic_order": "antiferromagnetic", "kind_of_order_is_decided_in_this_method": true, "net_moment_μB_per_formula_unit": 0.0, "site_moments_μB": {"Np": [0.91, -0.91], "O1": [0.04, -0.04]}, "with_spin_orbit": {"sizes_of_spin_moments_μB": {"Np": 0.85}}, "without_it_on_the_same_k_points": {"sizes_of_spin_moments_μB": {"Np": 0.91}}, "list_of_orders": [{"order": "the ground state's order (spins opposed in all of the Np–Np pairs at 3.49 Å, none at 5.21 Å and none at 6.74 Å)", "energy_meV_per_magnetic_atom": -4.7}, {"order": "spins opposed in all of the Np–Np pairs at 3.49 Å, half at 5.21 Å and all at 6.74 Å", "energy_meV_per_magnetic_atom": -4.4}, {"order": "spins opposed in all of the Np–Np pairs at 3.49 Å, all at 5.21 Å and none at 6.74 Å", "energy_meV_per_magnetic_atom": -4.2}, {"order": "spins opposed in half of the Np–Np pairs at 3.49 Å, half at 5.21 Å and none at 6.74 Å", "energy_meV_per_magnetic_atom": -2.1}, {"order": "parallel spins", "energy_meV_per_magnetic_atom": 0}]}, "ground_state": {"method": "r²SCAN+U", "program": "dft", "energy_above_hull_meV_per_atom": 43}, "notes_on_the_results": {"notes": ["By their coarse meshes of k-points, the list's energies can be several meV off.", "Spins are opposed in all of the Np–Np pairs at 3.49 Å. The spins form alternating (010) layers, 3.5 Å apart.", "This is the lowest state found from nine collinear starts. The list's distances and energies, per Np, are from rougher runs with fewer k-points, on the structure relaxed from parallel spins. With the full k-points, and relaxed only where that promised a gain, this state lies 4.6 meV per Np below parallel spins. Relaxing this order promised next to no gain, so its structure is the one to which the parallel start relaxed. The list leaves out further states, from −2.1 up.", "The electrons with a U may settle in several states, and this is the lowest that a search found in this cell."]}}